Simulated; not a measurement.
{"formula": "Ta14NbAl", "space_group": "Cmmm", "property": "relaxed structure and formation energy", "method": {"name": "r²SCAN", "program": "dft", "known_error": "On alloys and other crystals with few anions or none in our tests, it missed measured formation enthalpies by 0.05 eV per atom and volumes by 1.5% on average. Its competing phases and elements may have used any of our builds. Put on one zero, their energies agreed within 0.13 meV per atom in nine of ten, but about one magnetic run in fifty ended in another state."}, "notes": ["A learned potential took the relaxation's first steps, and DFT finished it. No distortion of lower symmetry was looked for, except any that an order of spins or orbitals brings, so the crystal may be unstable against one.", "The values with spin–orbit coupling rest on a further run, with no atom moved. All the others leave it out.", "The hull is built from a list of measured and predicted phases of these elements, in the same method. Most of those were relaxed by a learned potential and then loosely by DFT, which in a few left the potential's cell as it was.", "In our tests the cohesive energies of 22 transition metals missed by 0.4 eV per atom on average, and a compound carries its elements' errors in proportion.", "The states at the Fermi level are averaged over about 0.1 eV.", "A label such as Ta1 counts that element's sites, in the structure's order.", "The formation energy is relative to bcc Ta, bcc Nb and fcc Al.", "Our list of phases has no other structure of this formula, so none was compared."], "structure": {"cell": {"a": 6.561, "b": 9.358, "c": 9.318}, "sites": [["Ta", "2a", 0, 0, 0], ["Ta", "2b", 0.5, 0, 0], ["Ta", "4e", 0.25, 0.25, 0], ["Ta", "4f", 0.25, 0.25, 0.5], ["Ta", "8n", 0, 0.2462, 0.2494], ["Ta", "8o", 0.257, 0, 0.2519], ["Nb", "2c", 0.5, 0, 0.5], ["Al", "2d", 0, 0, 0.5]], "relaxed_in": "r²SCAN", "before_relaxation": {"source": "a calculated one from the Alexandria database", "space_group": "Cmmm", "cell": {"a": 6.59, "b": 9.403, "c": 9.369}, "sites": [["Ta", "2a", 0, 0, 0], ["Ta", "2b", 0.5, 0, 0], ["Ta", "4e", 0.25, 0.25, 0], ["Ta", "4f", 0.25, 0.25, 0.5], ["Ta", "8n", 0, 0.2465, 0.2496], ["Ta", "8o", 0.2565, 0, 0.2514], ["Nb", "2c", 0.5, 0, 0.5], ["Al", "2d", 0, 0, 0.5]]}}, "values": {"formation_energy_eV_per_atom": -0.031, "energy_above_hull_meV_per_atom": 39, "cohesive_energy_eV_per_atom": 7.62, "band_gap_eV": 0.0, "states_at_fermi_level_per_eV_per_atom": 1.1, "unenhanced_sommerfeld_coefficient_mJ_per_K2_per_mol_of_atoms": 2.59, "density_g_per_cm3": 15.4, "volume_Å3_per_atom": 17.88, "magnetic_order": "none", "formation_energy_with_spin_orbit_eV_per_atom": -0.034, "band_gap_with_spin_orbit_eV": 0.0, "states_at_fermi_level_with_spin_orbit_per_eV_per_atom": 1.13, "dimensions_of_bonding": 3, "is_polar": false, "nearest_neighbours_Å": {"Ta–Nb": 2.81, "Ta–Ta": 2.84, "Ta–Al": 2.86}, "neighbours": {"Ta1, Ta2 and Ta3": "14 Ta (8 at 2.84 to 2.89 and 6 at 3.27 to 3.32 Å)", "Ta4": "10 Ta (4 at 2.85, 2 at 3.28 and 4 at 3.29 Å), 2 Nb at 2.86 Å and 2 Al at 2.86 Å", "Ta5": "12 Ta (8 at 2.84 to 2.86 and 4 at 3.27 to 3.32 Å), 1 Al at 3.28 Å and 1 Nb at 3.33 Å", "Ta6": "1 Nb at 2.81 Å, 12 Ta at 2.84 to 3.37 Å and 1 Al at 2.86 Å", "Nb": "12 Ta (4 at 2.81, 4 at 2.86 and 4 at 3.33 Å) and 2 Al at 3.28 Å", "Al": "12 Ta (8 at 2.86 and 4 at 3.28 Å) and 2 Nb at 3.28 Å"}, "lowest_mixture_of_other_formulas": [{"formula": "Ta", "space_group": "P-42_1m", "share_of_atoms": 0.656, "formation_energy_eV_per_atom": -0.01, "lies_below_the_elements_reference": true, "structure_is_from": "the Materials Project"}, {"formula": "Ta7Al", "space_group": "F4_132", "share_of_atoms": 0.25, "formation_energy_eV_per_atom": -0.124, "structure_is_from": "our own calculations"}, {"formula": "Nb2Al", "space_group": "P4_2/mnm", "share_of_atoms": 0.094, "formation_energy_eV_per_atom": -0.349, "structure_is_from": "the Materials Project"}], "energy_above_that_mixture_meV_per_atom": 39}, "notes_on_the_results": {"notes": ["The relaxed crystal is itself among the listed phases, one from Alexandria.", "No lower state came from starting with parallel or opposed spins."]}, "run_times": {"relaxation_and_ground_state": ["The learned potential PET-MAD, first guess at the structure, which DFT may not use (16 atoms): 15 s on 4 vCPUs (AMD EPYC).", "r²SCAN single point, 2 runs (16 atoms): 16 s (108 k-points, light settings) and 26 s (32 k-points, spin-polarised) on 4 vCPUs (AMD EPYC).", "r²SCAN single point, 22 runs (16 atoms): from 9 s to 30 s (both of those: 108 k-points, spin-polarised, light settings) on 16 vCPUs (AMD EPYC), summing to 5.6 min.", "r²SCAN relaxation (16 atoms, 144 k-points, 6 steps): 16 s on 16 vCPUs (AMD EPYC).", "r²SCAN single point with band energies (16 atoms, 144 k-points, bands at 140 k-points): 20 s on 16 vCPUs (AMD EPYC).", "r²SCAN single point with density of states (16 atoms, 90 k-points, 720-point k-mesh for the density of states): 17 s on 16 vCPUs (AMD EPYC).", "r²SCAN+SOC single point with density of states (16 atoms, 90 k-points, 720-point k-mesh for the density of states): 61 s on 16 vCPUs (AMD EPYC).", "Together these used 2.1 vCPU-hours."]}}